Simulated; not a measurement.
{"formula": "GdMg2", "space_group": "Fd-3m", "property": "surface energy and work function", "of": {"face": "(1 1 1)", "terminations": ["half a plane of Gd, with Mg at 0.63 Å beneath it as cut", "half a plane of Gd, with 3 Mg at 1.86 Å beneath it as cut"]}, "method": {"name": "r²SCAN on a slab", "program": "dft", "known_error": "In our r²SCAN tests on four faces of Fe and Ni, work functions were 0.25 to 1.0 eV too low, and Fe's mean surface energy matched measurement; other magnets' are untested."}, "notes": ["The slab was started in the crystal's magnetic order, and no other was tried at the face.", "The surface stress is rough: in our test on one face of a metal, it went from 0.8 to 1.9 N/m with the mesh and the thickness.", "The moments are sizes, for each element's outermost atoms, however deep those lie. Each is within a sphere whose radius is about 0.4 of its atom's shortest bond, so a change in that bond at the face changes the value by that alone.", "The cut leaves half of one plane on each side, and a face that ends in a whole plane can have very different values.", "The cut breaks 28.2 Gd–Mg (3.56 to 3.58 Å), 9.4 Mg–Mg (3.04 Å) and 6.3 Gd–Gd (3.71 to 3.73 Å) bonds per nm², for the two new faces together.", "The slab's two sides differ, so its energy and stress are their means, and any pair of numbers is in the order of the terminations.", "The slab is bare and stoichiometric. A learned potential (PET-OMat, with Tb for Gd) chose its cut and starting positions, from which r²SCAN relaxed it, with its middle held. A reconstruction may have been missed, and no other thickness was tried.", "The remaining notes are on the crystal's structure and ground state.", "r²SCAN can choose the wrong magnetic order in a metal."], "caution": "The crystal's structure or ground state is in some doubt; see the notes after the results.", "values": {"mean_surface_energy_J_per_m2": 1.04, "work_function_eV": [3.33, 2.97], "mean_tensile_surface_stress_averaged_over_directions_N_per_m": 0.3, "outer_atoms_move_out_from_slab_middle_A": [{"Gd": -0.26}, {"Gd": -0.37}], "moment_within_spheres_of_topmost_atoms_μB": [{"Gd": 7.78}, {"Gd": 7.54}], "their_moment_within_spheres_in_the_crystal_μB": [{"Gd": 7.65}, {"Gd": 7.65}]}, "structure": {"origin_choice": 2, "cell": {"a": 8.599}, "sites": [["Gd", "8a", 0.125, 0.125, 0.125], ["Mg", "16d", 0.5, 0.5, 0.5]], "relaxed_in": "r²SCAN", "starting_structure": "a measured one from the Crystallography Open Database", "slab": {"atoms": 48, "thickness_A": 19.9, "surface_cell": {"a": 6.07, "b": 10.52, "gamma": 90.0}}}, "ground_state": {"method": "r²SCAN", "program": "dft", "energy_above_hull_meV_per_atom": 0, "magnetic_order": "antiferromagnetic"}, "notes_on_the_results": {"notes": ["Another cut of this face gives 0.92 J/m², as the mean of its two sides.", "The remaining notes are on the crystal's structure and ground state.", "In its magnetic order, a distortion shifts atoms by up to 0.01 Å, which is averaged out in the structure that is given."]}, "run_times": {"this_property": ["The learned potential PET-OMat, first guess at the structure, which DFT may not use (12 atoms): 9 s on 4 vCPUs (Intel Xeon).", "The learned potential PET-OMat, screening and relaxations of candidate slabs, 4 runs (at most 96 atoms): from 37 s (1 face) to 2.0 min (7 faces) on 16 vCPUs (AMD EPYC), summing to 4.3 min.", "r²SCAN relaxation in a fixed cell, 6 runs (spin-polarised, cell with vacuum): from 64 s (24 atoms, 36 k-points, 5 steps) to 4.8 min (48 atoms, 24 k-points, 4 steps) on 16 vCPUs (AMD EPYC), summing to 17 min.", "r²SCAN single point, 10 runs (spin-polarised): from 40 s (12 atoms, 567 k-points) to 6.5 min (48 atoms, 54 k-points, cell with vacuum) on 16 vCPUs (AMD EPYC), summing to 27 min.", "Together these used 13 vCPU-hours.", "These runs were for 6 cuts of its faces together."]}}